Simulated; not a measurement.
{"material": "amorphous Al₆₇Si₁₈Bi₁₅ oxide", "nominal_atomic_percent": {"Al": 25.87, "Bi": 5.79, "O": 61.39, "Si": 6.95}, "how_its_cells_were_made": "The learned potential PET-MAD-S 1.6 cooled 6 melts of about 101 atoms (starting temperature 3200 to 3400 K) at 71 to 76 K/ps, with its pressure corrected to DFT's, to 45% of their starting temperature, and then to 300 K in a few ps. VASP, in r²SCAN+rVV10 without spin, then relaxed each glass's atoms and volume at 0 K. Springs kept the hot anions from pairing. So fast a quench leaves more disorder than a real glass has, and the composition may really crystallise or unmix.", "cell": "Number 2 of 6. One cell's values scatter about the glass's.", "atoms_in_the_cell": {"Al": 26, "Bi": 6, "O": 62, "Si": 7}, "structure": {"method": "A learned potential's quench, last relaxed in r²SCAN+rVV10 by our DFT code.", "cubic_cell_side_angstrom": 10.646, "positions_angstrom": {"Al": [[7.12, 2.52, 7.75], [9.02, 0.97, 5.4], [3.69, 0.86, 5.09], [0.24, 10.02, 3.06], [0.15, 7.28, 2.42], [10.27, 2.11, 7.52], [5.1, 1.87, 10.47], [3.72, 4.38, 9.22], [9.36, 3.81, 9.44], [5.74, 9.97, 1.83], [1.94, 9.76, 9.29], [5.76, 4.92, 2.61], [0.69, 7.55, 8.25], [6.86, 0.03, 9.56], [6.68, 4.51, 10.3], [0.36, 3.17, 1.2], [2.72, 5.34, 1.63], [9.84, 7.83, 5.22], [3.34, 2.84, 2.38], [1.06, 10.02, 6.1], [2.97, 1.83, 8.1], [6.52, 6.8, 5.14], [1.3, 4.35, 7.42], [1.02, 5.77, 10.1], [5.21, 7.22, 0.53], [2.23, 8.06, 0.86]], "Bi": [[8.28, 1.81, 2.5], [3.6, 7.81, 3.84], [3.97, 3.85, 5.56], [4.71, 9.31, 7.31], [8.61, 5.89, 7.2], [8.64, 7.92, 0.25]], "O": [[10.64, 0.82, 6.28], [2.42, 5.78, 3.43], [0.49, 10.59, 9.78], [0.21, 4.16, 10.37], [1.29, 4.64, 5.63], [3.24, 0.1, 8.51], [7.35, 6.62, 9.09], [5.73, 3.52, 3.94], [9.93, 8.84, 2.0], [4.16, 4.36, 2.11], [2.64, 10.19, 5.38], [5.42, 6.24, 3.84], [1.62, 8.43, 2.57], [5.9, 8.54, 4.92], [1.35, 2.51, 7.89], [5.32, 0.23, 5.48], [10.27, 7.32, 6.84], [3.83, 2.62, 9.44], [1.58, 0.42, 2.49], [2.74, 9.78, 0.42], [9.62, 2.01, 9.23], [7.68, 3.88, 8.74], [2.35, 7.12, 5.55], [1.81, 8.0, 9.75], [8.55, 1.89, 6.94], [7.92, 10.26, 5.49], [10.13, 6.96, 9.63], [5.37, 5.01, 9.03], [7.38, 5.04, 5.42], [8.5, 10.53, 10.27], [1.26, 5.86, 8.33], [0.08, 6.63, 4.14], [9.67, 0.7, 3.63], [6.26, 1.53, 8.9], [4.86, 7.5, 9.42], [5.78, 6.76, 6.92], [0.09, 9.26, 4.76], [6.07, 3.11, 0.5], [1.85, 3.62, 1.88], [3.4, 2.18, 3.98], [9.8, 3.75, 2.35], [5.82, 0.29, 0.36], [7.5, 4.61, 2.73], [4.13, 10.05, 2.58], [6.14, 3.05, 6.38], [2.75, 5.15, 10.43], [10.17, 1.59, 0.98], [6.46, 9.52, 8.35], [8.1, 2.46, 4.56], [6.22, 8.44, 1.22], [3.12, 4.34, 7.59], [10.1, 4.03, 7.71], [3.63, 1.95, 6.49], [6.07, 5.75, 0.88], [3.66, 7.11, 1.4], [1.17, 6.44, 1.16], [9.27, 6.42, 1.84], [8.2, 7.35, 5.32], [1.23, 9.18, 7.65], [8.43, 4.53, 0.26], [6.72, 10.55, 3.18], [3.65, 1.54, 1.21]], "Si": [[9.88, 0.77, 10.24], [6.54, 10.04, 4.75], [6.93, 3.54, 5.01], [2.94, 0.12, 1.7], [5.82, 6.54, 8.52], [1.51, 5.98, 4.77], [8.75, 4.88, 1.83]]}}, "density": {"method": "The volume that VASP's r²SCAN+rVV10 gave after the learned potential's quench.", "known_error": "It was 4% from the measured density (root mean square) in 45 oxide glasses and dense films.", "g_per_cm3": 4.33}, "thermal_conductivity": {"method": "Calculated by the harmonic theory of Allen and Feldman, in r²SCAN+rVV10 without spin, by our plane-wave PAW DFT code. That relaxed the cell's atoms again at its volume, to 0.003 eV/Å, and found its force constants by perturbation theory, at 500 eV and Γ. They were interpolated to 4×4×4 wavevectors, with the long-ranged forces of the Born charges. A mode's diffusivity sums its couplings to the others by the heat flux, and we gave that sum's delta function a Gaussian's standard deviation of 1.4 meV, which is four spacings of the lower half of the modes. The modes have Bose–Einstein statistics, and the structure is frozen at every temperature. Anharmonicity, the long free paths of sound waves, any electrons' heat and a film's interfaces are left out.", "known_error": "It usually reads low, and it failed its check on films. For about 55 bulk oxide glasses at room temperature, it gave a median 0.8 of the measured value, and 0.65 to 1.1 for eight in ten. About a quarter of those were measured as diffusivities, which we multiplied by our own heat capacities. For 19 oxide and nitride films the median was 0.8 too, but that range was 0.5 to 1.6, and it predicted the changes between one laboratory's films no better than assuming none. In–Zn and In–Ga–Zn oxides read 0.45 to 0.75, and no oxide of Hf or Zr could be checked. Other temperatures are nearly unchecked, and the cold values can be much lower still, as Si₃N₄'s was at 100 K.", "at_300_k_w_per_m_k": 1.08, "along_x_y_and_z_at_300_k_w_per_m_k": [1.08, 1.06, 1.09], "by_temperature_w_per_m_k": {"100 K": 0.423, "150 K": 0.664, "200 K": 0.846, "250 K": 0.979, "300 K": 1.08, "400 K": 1.2, "500 K": 1.27, "600 K": 1.31}}, "dielectric_response": {"method": "Perturbation theory in r²SCAN+rVV10 by our DFT code, on a shifted 2×2×2 mesh, with the ions' part from the harmonic modes at Γ. One soft mode can dominate that part in a cell.", "known_error": "These weren't themselves checked against measurements. In 356 oxide cells both constants were a median 2% above those of a method in VASP, whose static constant erred by about 25% against measured oxides. That one was 1.6 to 1.8 times too high for five of nine films with much La or Zr, and only 0.4 to 0.6 of the four highest measured constants, those of Nb₂O₅, SrTa₂O₆, LaLuO₃ and a bismuth borate.", "electronic_dielectric_constant": 3.2, "static_dielectric_constant": 12.0, "mean_born_charges_e": {"Al": 2.85, "Bi": 3.98, "O": -1.94, "Si": 3.16}}, "run_times": ["r²SCAN+rVV10 relaxation, perturbation theory with a field and Allen–Feldman sums in our DFT code (101 atoms): 495 s on 16 vCPUs (AMD EPYC)."]}